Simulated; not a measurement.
{"formula": "Ag2Mn2AlS6", "space_group": "C2/m", "property": "lattice thermal conductivity", "of": {"temperature_K": 600}, "method": {"name": "the phonons' Boltzmann equation with three-phonon, four-phonon and isotope scattering but none by electrons or spins, and wave-like tunnelling between branches, on forces from r²SCAN", "program": "The DFT code, phono3py 4.13 and FourPhonon 1.3, with our own scripts for the force constants", "known_error": "In our tests near 300 K, some in PBEsol, crystals that were too anharmonic for this method or had imaginary modes came out at 0.3 to 4 times the measured value."}, "notes": ["The crystal is taken as perfectly ordered, and any mixing of its elements on one kind of site, as in a solid solution, would usually lower the conductivity, and greatly if their masses differ widely.", "An element's sites are numbered in the order in which the structure lists them.", "The supercells' electrons are smeared by 0.2 eV, which weakens any anomaly that comes from the Fermi surface.", "Wavevectors q are in the reciprocal axes of the conventional cell.", "The remaining notes are on the crystal's structure and ground state.", "Without a U, r²SCAN can turn an insulating sulfide or selenide with moments into a metal, as r²SCAN did GaV₄S₈ in our tests, though most such metals had no gap in HSE06 either.", "r²SCAN can give a metal moments that are too large, or that the real one lacks, and can choose the wrong order."], "caution": "Some of these results are doubtful; see the notes after them.", "structure": {"cell": {"a": 6.091, "b": 10.4, "c": 7.816, "beta": 124.75}, "sites": [["Ag", "4g", 0, 0.3437, 0], ["Mn", "4h", 0, 0.3333, 0.5], ["Al", "2c", 0, 0, 0.5], ["S", "4i", 0.4818, 0, 0.7041], ["S", "8j", 0.0037, 0.168, 0.2898]], "relaxed_in": "r²SCAN", "starting_structure": "a calculated one from the Alexandria database"}, "values": {"conductivity_W_per_m_K": null}, "ground_state": {"method": "r²SCAN", "program": "dft", "energy_above_hull_meV_per_atom": 46, "magnetic_order": "ferromagnetic"}, "notes_on_the_results": {"notes": ["The conductivity isn't settled, since in displacements as large as thermal motion's at 600 K the cubic forces are 32.6% of the harmonic ones, and we trust force constants of the lattice at rest only up to 30%. The fitted force constants give no imaginary phonon.", "Its phonons' widths are on average 18.1% of their frequencies, counting none as over 100%, where we trust this perturbation theory only up to 8%. Without four-phonon scattering, whose calculated rates are unsure once they are so high, the mean width would be 9.7%. The solution itself came to 0.79 W/(m K), as a mean over directions. That and the figures below may be far off, and count as no values. In our tests, crystals that were too anharmonic mostly came out at 0.4 to 0.9 times their measured conductivities, but CuI at 4 times. The force constants were fitted to the forces in 128 randomly displaced supercells, without the long-range forces of Born charges, which need a gap.", "By direction, the solution came to 0.91 W/(m K) along a, 1.04 along b and 0.47 along c, and its principal values are 0.39, 0.94 and 1.04. The lowest lies 12° from the normal to a and b.", "The forces are those of the ferromagnetic state that was calculated, at 0 K. Heat that the spins carry is left out, and so is their scattering of phonons. That scattering would lower the lattice's part, above all where the spins are disordered. In r²SCAN the crystal has no gap, or one of under 0.1 eV. Heat that electrons carry, which is most of a good metal's, is left out, and so is their scattering of phonons. In our test, InAs, InSb and black phosphorus, whose calculated gaps are under 0.1 eV, came within 13% of their measured conductivities. Cu, TiC and θ-TaN came within 15% of the lattice's part in published calculations that have that scattering, but W was 4 times as high. Al was about 2 to 3.5 times as high as published even without it. TiN, HfN, TaC and NbC, which were checked for their high values, were 4 to 9 times as high as published lattice parts.", "The heat capacity is 2.19 MJ/(m³ K). In displacements as large as classical thermal motion's, the cubic forces are 33% of the harmonic ones. The strongest bonds set that figure, which says little of a loosely held atom. Over all the modes, most of which carry little heat, the phonons' widths are on average 18.1% of their frequencies, and would be 9.7% without four-phonon scattering. Four-phonon collisions make 33% of the scattering of those that carry the heat.", "Half of the heat is carried by phonons below 139 cm⁻¹, and nine tenths below 270, in a spectrum that reaches 359. Half is carried by free paths of over 0.57 nm, in modes that hold 8.5% of the heat capacity. Half is carried by phonons that are faster than 2.0 km/s, and half by those that live longer than 0.30 ps. These medians follow whichever modes still carry the heat, so more scattering can raise them. Those figures are of the mean over directions. In the worst one, half of the heat is carried by modes that hold 2.6% of the heat capacity, and the carriers' velocities have a median component that way of 1.1 km/s, and their lifetimes a median of 0.31 ps. In the best, those are 5.0%, 1.7 km/s and 0.31 ps.", "By frequency, in steps of 50 cm⁻¹ from zero, the shares of the heat are 15, 19, 21, 21, 11 and 8%, with 5% above 300. By branch, counted from the lowest at each wavevector, the first 6 carry 4, 5, 6, 1, 5 and 5%, and the other 27 together 74%.", "These are the 8 modes with the largest shares of the heat on this mesh of 810 wavevectors, each with its number of equivalent wavevectors, its frequency, speed and lifetime, and their joint share: branch 3 at q = (1/9, 0, −1/9), ×2, 29 cm⁻¹, 4.4 km/s, 2.5 ps, 1.4%; branch 3 at q = (0, 0, 1/9), ×2, 27 cm⁻¹, 4.9 km/s, 1.8 ps, 1.1%; branch 2 at q = (0, 1/5, 0), ×2, 20 cm⁻¹, 3.0 km/s, 2.4 ps, 0.7%; branch 1 at q = (0, 1/5, 1/9), ×4, 20 cm⁻¹, 2.2 km/s, 2.3 ps, 0.6%; branch 1 at q = (1/9, 0, 0), ×2, 18 cm⁻¹, 2.3 km/s, 3.2 ps, 0.5%; branch 2 at q = (0, 1/5, 1/9), ×4, 24 cm⁻¹, 2.3 km/s, 1.6 ps, 0.4%; branch 1 at q = (1/9, 1/5, −1/9), ×4, 14 cm⁻¹, 1.9 km/s, 2.1 ps, 0.4%; branch 1 at q = (0, 1/5, 0), ×2, 10 cm⁻¹, 1.8 km/s, 3.3 ps, 0.3%. The modes nearest Γ also stand for the longer waves that the mesh misses, so their shares, and those of the lowest frequencies, depend on the mesh. The four-phonon rates are sampled at random, so the lifetime and share of a mode that is scattered mostly that way can be far off.", "It would be 30% higher without four-phonon scattering, the same with one isotope of each element, and the same by relaxation times, which treat every collision as resisting the flow. Tunnelling between modes gives 60% of it, or 0.47 W/(m K), which is left out of the shares of the heat above. In grains of 100 nm, whose walls scatter every phonon, it is 0.79 W/(m K), or 100% as much. That includes 0.47 W/(m K) of tunnelling, which was calculated again with the walls' scattering added to the modes' widths. Of the heat in those grains, tunnelling aside, half is carried below 140 cm⁻¹ and nine tenths below 271, and the lowest three branches carry 14%. With tunnelling, the conductivity within such a grain is 0.91 W/(m K) along a, 1.04 along b and 0.47 along c. Tunnelling isn't calculated again for the mean values without four-phonon scattering and with one isotope of each element, but is held at 0.47 W/(m K).", "By the fitted force constants, the lowest optical mode at Γ is 38 cm⁻¹, moving the atoms mostly along b, with 60% of its kinetic energy on Ag, 24% on S (16% on S2) and 14% on Mn; and the lowest mode of the waves that double the cell, at q = (0, 0, 1/2), is 24 cm⁻¹, with 44% of its kinetic energy on S (30% on S2 and 14% on S1), 27% on Ag and 23% on Mn. Under 40 cm⁻¹ the fit can be off by tens of cm⁻¹, and can hide a weak instability. A mode can be low because its atoms are heavy, so these shares needn't show which atom is held most loosely.", "At 600 K its phonons are strongly damped. Heat then also shifts their frequencies, which is left out, and can change the value by a third or more.", "A separate calculation of its harmonic spectrum, by frozen waves, found no imaginary mode at its own wavevectors.", "The remaining notes are on the crystal's structure and ground state.", "The crystal's relaxation moved far from the starting structure."]}, "run_times": {"this_property": ["Drawing of randomly displaced supercells: 2 s on 4 vCPUs (AMD EPYC).", "r²SCAN single point, 132 runs (spin-polarised): from 19 s (33 atoms, 36 k-points) to 1.8 min (55 atoms, 48 k-points) on 16 vCPUs (AMD EPYC), summing to 97 min.", "phono3py and FourPhonon, phonon Boltzmann transport with three-phonon scattering and randomly sampled four-phonon processes, after a fit of force constants to given forces (11 atoms, 810 three-phonon q-points): 5.6 min on 16 vCPUs (AMD EPYC).", "Together these used 27 vCPU-hours."]}}